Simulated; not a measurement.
{"series": "Guests making the same hops into vacancies of amorphous Ta₃₉Al₁₄N₄₇, in which only the guest changes", "guest": "Sb", "host": "amorphous Ta₃₉Al₁₄N₄₇", "what": "One Sb atom on a site of Ta, hopping into a vacancy of that site's element beside it. A real glass needn't diffuse by vacancies, which can close up, above all when it's warm.", "method": "Plane-wave PAW DFT in our DFT code, in neutral cells at the host's own lattice, with a Gaussian smearing of 0.1 eV and no vibrational terms. r²SCAN relaxed the atoms to about 0.025 eV/Å, and ran climbing-image elastic bands to 0.06, at the one k-point (¼, ¼, ¼) and without the program's default test that a top has only one unstable direction. Its energies are single points with a search for lower electronic states, on a shifted 2×2×2 mesh, with a smooth cutoff centred on 510 eV, and are extrapolated to no smearing. PBEsol and RPBE have the same structures, scaled to the host's volume in that functional, with no relaxation or search of their own, so a very low barrier can come out negative. They start from r²SCAN's state, or for a foreign guest from V to Ni afresh, with a moment on it.", "search": "The learned potential PET-MAD-S 1.6 tried 24 random vacancies, each with up to three of its nearest like atoms. 22 stayed open at both ends of a hop with a barrier, and each took its easiest such hop. r²SCAN ran 12 of them for the host's own atom, and these are among those that it confirmed. So they aren't a fair sample of all its sites, and probably favour that atom over a guest. A guest starts from that atom's band. The potential also relaxed three bowed paths for it, and r²SCAN ran the lowest that went another way, if that was about as low. Other neighbours' hops, and the vacancy's way back round the guest, weren't tried.", "definitions": "The substitution energy is that of exchanging a host atom for the guest, with both elements as reservoirs. It and the binding count from any lower state to which the host relaxed once its atom was put back (host_settled_by_eV). A vacancy's formation energy is against its own element too. The binding is positive where the guest makes the vacancy cheaper to form. The barrier is the path's top over its start. The activation over the host's own atom is the guest's barrier, less that atom's on the same hop and less the binding. An element's reference is its crystal, relaxed in each functional: rhombohedral Sb; body-centred cubic Ta. A rate is (kT/h) exp(−barrier/kT), with that prefactor assumed, for a guest that is already at the start. It ignores the hop back, and so is no rate of diffusion. Neighbours lie within 0.45 Å of the sum of the two covalent radii. Charges and volumes are Bader's, and are null where the program warned of unstable basins at or beside the guest, and for Be, whose charges proved erratic. Moments are Hirshfeld's, and in a host that is otherwise no magnet a small one on the cell alone may be an artefact. atoms_near lists those within 3.6 Å of the guest, by their x, y and z from it in Å. band is at the one k-point, and gives each image's distance of the guest from its start in Å, and its energy in eV. Of the other bands, an unfinished one was usually stopped as too high, so its top is no saddle, and one to no well ends under 0.05 eV below its top. band's_warnings are the program's own codes. estimated_change_at_a_relaxed_volume_eV comes from the pressures and the bulk modulus, and isn't included in any value.", "lab_check": "This sort of host hasn't been checked. In metallic glasses, changes between guests in the main method's mean activation over the host's own atom missed those in measured activation energies of diffusion by 105% of their size.", "known_errors": "Sites differ, and one guest's barriers in one host scatter by a median 60% of their mean. A missed path leaves a barrier too high. Twice as many bowed paths from another seed moved 48 barriers by a mean of 0.000 eV (0.0% of their mean size). Going from the one k-point to the mesh moved 1309 barriers of voids and vacancies by a mean of 0.05 eV (5% of their mean size), and a 3×3×3 mesh then moved 16 voids' barriers by a mean of 0.02 eV (1% of their mean size). VASP's r²SCAN, on the same structures, differed from 23 barriers by a mean of 0.005 eV (0.5% of their mean size). The test of a top's order left 13 voids' barriers unchanged, 12 of them in metallic glasses. Three more, in trial cells of nitrides, gave no comparison, as the repeat found a lower start. No larger cell was tried.", "the_host": {"cells": "3 periodic cells with no surface, chosen from four or five for a low energy and no strong Bragg peak, though so small a cell can be partly ordered or demixed. Learned potentials quenched them from the melt (NEP89, under 1 GPa, at about 500 and 600 K/ps; PET-MAD-S 1.6 at about 200 K/ps), with springs to keep hot anions from pairing. The learned PET-MAD-S 1.6 annealed each briefly and kept whichever of 430 or more local disturbances, swaps of unlike atoms among them, lowered it, and r²SCAN relaxed it to about zero stress. Such a glass can still settle further, and a deposited film can be more porous, less pure or crystalline.", "atoms_in_a_cell": {"Al": 16, "N": 52, "Ta": 44}, "in_r²SCAN_without_spin": {"density_g_cm3": 11.05, "one_cell's_rough_bulk_modulus_GPa": 220, "states_at_the_Fermi_level_per_eV_and_atom": 0.23}}, "over_the_hops": {"on_Ta_sites": {"substitution_energy_eV": {"count": 4, "mean": {"r²SCAN": 2.99, "PBEsol": 2.84, "RPBE": 2.78}, "r²SCAN's_range": [2.25, 3.73], "r²SCAN's_standard_error": 0.35, "methods'_agreement_beyond_0.05_eV": {"on_each_member's_sign": {"agree": 4, "disagree": 0}, "on_each_pair's_order": {"agree": 5, "disagree": 1}}}, "binding_to_the_vacancy_eV": {"count": 3, "mean": {"r²SCAN": -0.28, "PBEsol": -0.21, "RPBE": -0.23}, "r²SCAN's_range": [-0.89, 0.24], "r²SCAN's_standard_error": 0.33, "methods'_agreement_beyond_0.05_eV": {"on_each_member's_sign": {"agree": 3, "disagree": 0}, "on_each_pair's_order": {"agree": 3, "disagree": 0}}}, "barrier_eV": {"count": 4, "mean": {"r²SCAN": 1.15, "PBEsol": 0.97, "RPBE": 1.03}, "r²SCAN's_range": [0.36, 1.95], "r²SCAN's_standard_error": 0.44, "methods'_agreement_beyond_0.05_eV": {"on_each_member's_sign": {"agree": 4, "disagree": 0}, "on_each_pair's_order": {"agree": 5, "disagree": 1}}}, "activation_over_the_host's_own_atom_eV": {"count": 3, "mean": {"r²SCAN": -0.15, "PBEsol": -0.49, "RPBE": -0.3}, "r²SCAN's_range": [-1.97, 1.02], "r²SCAN's_standard_error": 0.92, "methods'_agreement_beyond_0.05_eV": {"on_each_member's_sign": {"agree": 2, "disagree": 0, "too_close_to_tell": 1}, "on_each_pair's_order": {"agree": 3, "disagree": 0}}}}}, "hops": [{"hop": 1, "cell": 1, "between_sites_of": "Ta", "no_binding": "Beside the vacancy the guest led to an arrangement that is lower for the host's own atom too, and that gain would count as binding.", "doubts": ["Some of these results are doubtful; see the notes after them."], "barrier_eV": {"r²SCAN": 1.95, "PBEsol": 1.87, "RPBE": 1.87}, "substitution_energy_eV": {"r²SCAN": 2.57, "PBEsol": 2.43, "RPBE": 2.49}, "barrier_of_the_host's_own_atom_eV": {"r²SCAN": 1.95, "PBEsol": 1.96, "RPBE": 1.94}, "vacancy's_formation_energy_with_no_guest_eV": {"r²SCAN": 3.14, "PBEsol": 3.39, "RPBE": 2.72}, "log10_of_the_hop's_rate_per_s": {"100 °C": {"r²SCAN": -13.5, "PBEsol": -12.4, "RPBE": -12.4, "spread": 1.1}, "400 °C": {"r²SCAN": -1.5, "PBEsol": -0.9, "RPBE": -0.9, "spread": 0.6}}, "in_r²SCAN": {"with_no_vacancy": {"distance_from_the_site_Å": 0.4, "neighbours": {"Ta": {"count": 10, "shortest_Å": 2.86, "mean_Å": 3.08}}, "charge_e": -0.62, "volume_Å³": 24.0, "moment_μB": 0.0}, "at_the_start": {"neighbours": {"Ta": {"count": 9, "shortest_Å": 2.79, "mean_Å": 3.03}}, "charge_e": -0.63, "volume_Å³": 25.1, "moment_μB": 0.0}, "at_the_top": {"neighbours": {"Al": {"count": 1, "shortest_Å": 2.79, "mean_Å": 2.79}, "N": {"count": 3, "shortest_Å": 2.16, "mean_Å": 2.28}, "Ta": {"count": 4, "shortest_Å": 2.64, "mean_Å": 2.93}}, "charge_e": 0.64, "volume_Å³": 21.7, "moment_μB": 0.0, "atoms_near": "N -1.10 -1.58 -0.98; N -1.39 -0.43 1.65; N 1.67 -1.11 -1.45; Ta 1.36 2.21 0.48; Ta -0.99 1.54 2.04; Al 1.71 0.63 -2.12; Ta -1.80 -2.26 0.91; N 0.19 1.13 -3.07; Ta 0.49 -2.65 -1.90; N 2.41 -2.07 1.53; Al -2.33 -1.22 -2.38"}, "moving_most_across_the_top": "the guest", "jump_Å": 3.7, "neighbours_left_behind": 8, "other_atoms_that_moved_over_1_Å": [], "band": [[0.0, 0.0], [0.0, 0.41], [0.4, 0.87], [1.6, 2.0], [2.5, 0.83], [3.3, -0.5], [3.6, -0.33], [3.7, -0.04]], "band's_warnings": ["neb_end_point"], "other_bands'_tops_eV": ["2.30 (unfinished)"], "moved_with_spin": false, "rise_in_the_cell's_pressure_from_start_to_top_GPa": -0.25, "estimated_change_at_a_relaxed_volume_eV": {"barrier": 0.01}}, "notes_on_the_results": {"doubts": ["Between its ends the band dips 0.5 eV below both, so the barrier isn't that of leaving the lowest state on the way.", "At the end, a host atom lies over 1 Å from its place in the hop of the host's own atom."]}}, {"hop": 2, "cell": 1, "between_sites_of": "Ta", "barrier_eV": {"r²SCAN": 0.39, "PBEsol": 0.08, "RPBE": 0.41}, "end_over_start_eV": {"r²SCAN": -1.38, "PBEsol": -1.69, "RPBE": -1.17}, "substitution_energy_eV": {"r²SCAN": 3.41, "PBEsol": 3.4, "RPBE": 3.16}, "binding_to_the_vacancy_eV": {"r²SCAN": -0.89, "PBEsol": -0.6, "RPBE": -0.59}, "activation_over_the_host's_own_atom_eV": {"r²SCAN": 0.5, "PBEsol": 0.01, "RPBE": 0.27}, "barrier_of_the_host's_own_atom_eV": {"r²SCAN": 0.77, "PBEsol": 0.67, "RPBE": 0.74}, "vacancy's_formation_energy_with_no_guest_eV": {"r²SCAN": 3.38, "PBEsol": 4.07, "RPBE": 2.87}, "log10_of_the_hop's_rate_per_s": {"100 °C": {"r²SCAN": 7.6, "PBEsol": 11.8, "RPBE": 7.3, "spread": 4.5}, "400 °C": {"r²SCAN": 10.2, "PBEsol": 12.5, "RPBE": 10.1, "spread": 2.4}}, "in_r²SCAN": {"with_no_vacancy": {"distance_from_the_site_Å": 0.6, "neighbours": {"Al": {"count": 1, "shortest_Å": 2.72, "mean_Å": 2.72}, "N": {"count": 2, "shortest_Å": 2.22, "mean_Å": 2.23}, "Ta": {"count": 8, "shortest_Å": 2.78, "mean_Å": 3.18}}, "charge_e": 0.08, "volume_Å³": 21.1, "moment_μB": 0.0}, "at_the_start": {"neighbours": {"Al": {"count": 2, "shortest_Å": 2.81, "mean_Å": 2.84}, "N": {"count": 3, "shortest_Å": 2.2, "mean_Å": 2.36}, "Ta": {"count": 6, "shortest_Å": 2.83, "mean_Å": 3.16}}, "charge_e": 0.65, "volume_Å³": 20.4, "moment_μB": 0.0}, "at_the_top": {"neighbours": {"Al": {"count": 1, "shortest_Å": 2.75, "mean_Å": 2.75}, "N": {"count": 4, "shortest_Å": 2.18, "mean_Å": 2.29}, "Ta": {"count": 5, "shortest_Å": 3.03, "mean_Å": 3.27}}, "charge_e": 1.48, "volume_Å³": 17.3, "moment_μB": 0.0}, "moving_most_across_the_top": "the guest", "at_the_end": {"neighbours": {"Al": {"count": 1, "shortest_Å": 2.82, "mean_Å": 2.82}, "N": {"count": 5, "shortest_Å": 2.15, "mean_Å": 2.24}, "Ta": {"count": 5, "shortest_Å": 3.18, "mean_Å": 3.29}}, "charge_e": 1.84, "volume_Å³": 15.4, "moment_μB": 0.0}, "jump_Å": 2.72, "neighbours_left_behind": 8, "other_atoms_that_moved_over_1_Å": [], "band": [[0.0, 0.0], [0.3, 0.06], [0.6, 0.24], [1.0, 0.4], [1.4, 0.23], [1.7, -0.03], [2.2, -0.75], [2.5, -1.29], [2.8, -1.5], [2.7, -1.49], [2.7, -1.41]], "band's_warnings": ["neb_end_point"], "moved_with_spin": false, "rise_in_the_cell's_pressure_from_start_to_top_GPa": -1.34, "estimated_change_at_a_relaxed_volume_eV": {"barrier": 0.11}}}, {"hop": 3, "cell": 2, "between_sites_of": "Ta", "barrier_eV": {"r²SCAN": 1.88, "PBEsol": 1.54, "RPBE": 1.5}, "end_over_start_eV": {"r²SCAN": 1.07, "PBEsol": 0.65, "RPBE": 0.8}, "substitution_energy_eV": {"r²SCAN": 2.25, "PBEsol": 2.29, "RPBE": 2.06}, "binding_to_the_vacancy_eV": {"r²SCAN": -0.19, "PBEsol": -0.25, "RPBE": -0.32}, "activation_over_the_host's_own_atom_eV": {"r²SCAN": 1.02, "PBEsol": 0.38, "RPBE": 0.69}, "barrier_of_the_host's_own_atom_eV": {"r²SCAN": 1.05, "PBEsol": 1.41, "RPBE": 1.13}, "vacancy's_formation_energy_with_no_guest_eV": {"r²SCAN": 2.57, "PBEsol": 2.83, "RPBE": 1.99}, "log10_of_the_hop's_rate_per_s": {"100 °C": {"r²SCAN": -12.5, "PBEsol": -7.9, "RPBE": -7.4, "spread": 5.1}, "400 °C": {"r²SCAN": -0.9, "PBEsol": 1.6, "RPBE": 1.9, "spread": 2.8}}, "in_r²SCAN": {"with_no_vacancy": {"distance_from_the_site_Å": 0.6, "neighbours": {"N": {"count": 1, "shortest_Å": 2.11, "mean_Å": 2.11}, "Ta": {"count": 6, "shortest_Å": 2.89, "mean_Å": 3.12}}, "charge_e": null, "moment_μB": 0.0}, "at_the_start": {"neighbours": {"N": {"count": 2, "shortest_Å": 1.97, "mean_Å": 2.07}, "Ta": {"count": 4, "shortest_Å": 2.98, "mean_Å": 3.18}}, "charge_e": 0.86, "volume_Å³": 23.1, "moment_μB": 0.0}, "at_the_top": {"neighbours": {"N": {"count": 3, "shortest_Å": 2.0, "mean_Å": 2.13}, "Ta": {"count": 5, "shortest_Å": 2.74, "mean_Å": 3.23}}, "charge_e": 1.35, "volume_Å³": 19.7, "moment_μB": 0.0}, "moving_most_across_the_top": "the guest", "at_the_end": {"neighbours": {"N": {"count": 3, "shortest_Å": 2.09, "mean_Å": 2.15}, "Ta": {"count": 5, "shortest_Å": 3.04, "mean_Å": 3.25}}, "charge_e": 1.61, "volume_Å³": 17.2, "moment_μB": 0.0}, "jump_Å": 2.15, "neighbours_left_behind": 2, "other_atoms_that_moved_over_1_Å": ["N 1.1"], "band": [[0.0, 0.0], [0.2, 0.1], [0.6, 0.46], [1.0, 1.15], [1.4, 1.49], [1.6, 1.52], [1.6, 1.68], [1.7, 1.82], [1.8, 1.48], [1.9, 1.27], [2.1, 1.04]], "other_bands'_tops_eV": ["1.82"], "moved_with_spin": false, "rise_in_the_cell's_pressure_from_start_to_top_GPa": 0.91, "estimated_change_at_a_relaxed_volume_eV": {"barrier": -0.01}}}, {"hop": 4, "cell": 3, "between_sites_of": "Ta", "doubts": ["Some of these results are doubtful; see the notes after them."], "barrier_eV": {"r²SCAN": 0.36, "PBEsol": 0.38, "RPBE": 0.33}, "substitution_energy_eV": {"r²SCAN": 3.73, "PBEsol": 3.25, "RPBE": 3.4}, "binding_to_the_vacancy_eV": {"r²SCAN": 0.24, "PBEsol": 0.23, "RPBE": 0.22}, "activation_over_the_host's_own_atom_eV": {"r²SCAN": -1.97, "PBEsol": -1.86, "RPBE": -1.86}, "barrier_of_the_host's_own_atom_eV": {"r²SCAN": 2.09, "PBEsol": 2.01, "RPBE": 1.96}, "vacancy's_formation_energy_with_no_guest_eV": {"r²SCAN": 1.34, "PBEsol": 1.52, "RPBE": 1.1}, "log10_of_the_hop's_rate_per_s": {"100 °C": {"r²SCAN": 8.0, "PBEsol": 7.7, "RPBE": 8.5, "spread": 0.8}, "400 °C": {"r²SCAN": 10.4, "PBEsol": 10.3, "RPBE": 10.7, "spread": 0.4}}, "host_settled_by_eV": {"r²SCAN": 0.1}, "in_r²SCAN": {"with_no_vacancy": {"distance_from_the_site_Å": 0.7, "neighbours": {"Al": {"count": 1, "shortest_Å": 2.79, "mean_Å": 2.79}, "N": {"count": 2, "shortest_Å": 2.12, "mean_Å": 2.29}, "Ta": {"count": 6, "shortest_Å": 2.76, "mean_Å": 2.95}}, "charge_e": -0.01, "volume_Å³": 22.7, "moment_μB": 0.0}, "at_the_start": {"neighbours": {"N": {"count": 2, "shortest_Å": 2.15, "mean_Å": 2.28}, "Ta": {"count": 5, "shortest_Å": 2.77, "mean_Å": 2.93}}, "charge_e": 0.29, "volume_Å³": 22.5, "moment_μB": 0.0}, "at_the_top": {"neighbours": {"N": {"count": 2, "shortest_Å": 2.21, "mean_Å": 2.23}, "Ta": {"count": 7, "shortest_Å": 2.86, "mean_Å": 3.06}}, "charge_e": 0.35, "volume_Å³": 22.5, "moment_μB": 0.0}, "moving_most_across_the_top": "the guest", "jump_Å": 3.16, "neighbours_left_behind": 6, "other_atoms_that_moved_over_1_Å": [], "band": [[0.0, 0.0], [0.9, 0.4], [1.9, 0.13], [3.0, -0.61], [3.1, -0.43], [3.0, -1.08], [2.8, -1.53], [2.7, -1.25], [3.0, -0.43], [3.3, -0.32], [3.2, -0.4]], "band's_warnings": ["neb_end_point"], "moved_with_spin": false, "rise_in_the_cell's_pressure_from_start_to_top_GPa": 0.33, "estimated_change_at_a_relaxed_volume_eV": {"barrier": 0.0}}, "notes_on_the_results": {"doubts": ["Between its ends the band dips 1.1 eV below both, so the barrier isn't that of leaving the lowest state on the way.", "At the end, a host atom lies over 1 Å from its place in the hop of the host's own atom."]}}], "run_times": ["r²SCAN relaxations and elastic bands in our DFT code, for a hop into a vacancy, 4 runs (111 atoms): 35 to 70 s each on one H200.", "searches for lower electronic states, and single points in r²SCAN, PBEsol and RPBE, in our DFT code, 7 runs (111 to 112 atoms): 40 to 117 s each on one H200.", "a search for paths on the learned potential PET-MAD-S 1.6, 4 runs (111 atoms): 595 to 676 s each on 4 vCPUs (AMD EPYC).", "r²SCAN relaxations and elastic bands in our DFT code, for a hop into a vacancy, 4 runs (111 atoms): 44 to 213 s each on one H100.", "searches for lower electronic states, and single points in r²SCAN, PBEsol and RPBE, in our DFT code, 9 runs (111 to 112 atoms): 39 to 124 s each on one H100.", "r²SCAN relaxations in our DFT code, of a guest on the host's site, 4 runs (112 atoms): 282 to 647 s each on 8 vCPUs (AMD EPYC 9755).", "r²SCAN relaxation of an element's crystal in our DFT code, 2 runs (1 to 2 atoms): 11 to 18 s each on 8 vCPUs (AMD EPYC).", "PBEsol relaxation of an element's crystal in our DFT code, 2 runs (1 to 2 atoms): 8 to 12 s each on 8 vCPUs (AMD EPYC).", "RPBE relaxation of an element's crystal in our DFT code, 2 runs (1 to 2 atoms): 9 to 16 s each on 8 vCPUs (AMD EPYC)."]}